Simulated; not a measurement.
{"formula": "Na4Sn3S8", "space_group": "C2/c", "property": "effective masses", "method": {"name": "r²SCAN without spin–orbit coupling or phonons, as the bare bands' conductivity masses, averaged over each edge's carriers at 300 K", "program": "The DFT code and BoltzTraP2 26.3.1", "known_error": "We have no test on bands as narrow as its holes', whose masses depend strongly on the functional, and whose real carriers often hop as small polarons, while in our tests the electrons' masses of 12 semiconductors were 8% off HSE06's."}, "notes": ["A carrier's mass is the harmonic mean over directions.", "The distance to the next band is the least at one k-point, among the states within 0.1 eV of the edge.", "Coordinates of k are in the reciprocal axes of the conventional cell.", "The remaining notes are on the crystal's structure and ground state.", "The gap in r²SCAN is typically 20 to 30% too narrow, by our tests."], "caution": "Some of these results are doubtful; see the notes after them.", "structure": {"cell": {"a": 11.438, "b": 7.233, "c": 17.814, "beta": 95.24}, "sites": [["Na", "8f", 0.1436, 0.1217, 0.1624], ["Na", "8f", 0.22, 0.1511, 0.3714], ["Sn", "4e", 0, 0.5885, 0.25], ["Sn", "8f", 0.1018, 0.332, 0.9679], ["S", "8f", 0.0261, 0.1737, 0.8503], ["S", "8f", 0.0165, 0.3488, 0.4266], ["S", "8f", 0.1805, 0.4292, 0.2524], ["S", "8f", 0.2044, 0.0267, 0.0164]], "relaxed_in": "r²SCAN", "starting_structure": "a calculated one from the Materials Project"}, "values": {"electron_mass_mₑ": 0.39, "electron_masses_by_direction_mₑ": {"at 11° from [101]": 0.29, "along b": 0.4, "at 14° from [10−1]": 0.55}, "electron_density_of_states_mass_mₑ": 0.37, "effective_density_of_conduction_states_at_300_K_per_cm3": 5.7e+18, "conduction_bottom_at": "Γ", "distance_to_the_next_conduction_band_eV": 0.24, "hole_mass_mₑ": 6.2, "hole_masses_by_direction_mₑ": {"along b": 3.8, "at 20° from the normal to the bc plane": 6.2, "at 20° from c": 17}, "hole_density_of_states_mass_mₑ": 8.2, "effective_density_of_valence_states_at_300_K_per_cm3": 5.9e+20, "valence_top_at": "zone-boundary point k = (0.5, 0.5, −0.5)", "distance_to_the_next_valence_band_eV": 0.0}, "ground_state": {"method": "r²SCAN", "program": "dft", "energy_above_hull_meV_per_atom": 28, "magnetic_order": "none"}, "notes_on_the_results": {"notes": ["HSE06 puts the valence top near k = (0, 0.4, 0), so the holes' masses may differ from these."]}, "run_times": {"this_property": ["r²SCAN single point with band energies, 6 runs (30 atoms, 15 k-points): from 13 s (bands at 25 k-points) to 96 s (bands at 320 k-points) on 16 vCPUs (AMD EPYC), summing to 5.8 min.", "BoltzTraP2, band interpolation and Boltzmann transport (30 atoms, 11 bands, 578 irreducible k-points): 15 s on 4 vCPUs (AMD EPYC).", "Together these used 95 vCPU-minutes."]}}